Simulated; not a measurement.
{"formula": "NbMn2Pd9", "space_group": "P4/mmm", "property": "magnetic moments under pressure", "method": {"name": "r²SCAN, from cells of slightly less and more volume with the shape and atoms relaxed, at 0 K", "program": "dft", "known_error": "In our tests of r²SCAN on three strongly magnetic metals, the net moment's fall with pressure was within 12% of the measured one in two of them, but three times too small in YFe₂, and in 29 crystals whose d ln m/d ln V was 1 or more, another meta-GGA found no magnetic order in half, and typically differed by a factor of two in the rest."}, "notes": ["The remaining notes are on the crystal's structure and ground state.", "r²SCAN can give a metal moments that are too large, or that the real one lacks, and can choose the wrong order."], "caution": "The crystal's structure or ground state is in some doubt; see the notes after the results.", "values": {"log_moment_slope_with_log_volume": 0.25, "hydrostatic_bulk_modulus_GPa": 174}, "structure": {"cell": {"a": 3.918, "c": 11.745}, "sites": [["Nb", "1a", 0, 0, 0], ["Mn", "2g", 0, 0, 0.3386], ["Pd", "1c", 0.5, 0.5, 0], ["Pd", "2e", 0, 0.5, 0.5], ["Pd", "2h", 0.5, 0.5, 0.3315], ["Pd", "4i", 0, 0.5, 0.1638]], "relaxed_in": "r²SCAN", "starting_structure": "a calculated one from the Alexandria database"}, "ground_state": {"method": "r²SCAN", "program": "dft", "energy_above_hull_meV_per_atom": 14, "magnetic_order": "antiferromagnetic", "kind_of_order_is_decided_in_this_method": false}, "notes_on_the_results": {"notes": ["With 2% less and more volume (steps of 0.02 in ln V), and the shape and atoms relaxed, in the same magnetic order, the pressure changes by +3.66 and −3.28 GPa, which is a bulk modulus of 174 GPa. Each 1% of volume changes a by 0.31% and c by 0.38%.", "The integral of the spin density's size, which is 0.80 μB per atom, changes by −0.52% when squeezed and by +0.50% when stretched, so d ln m/d ln V is 0.25.", "The remaining notes are on the crystal's structure and ground state.", "The magnetic order is undecided, since the lowest states are too close to rank with confidence."]}, "run_times": {"this_property": ["r²SCAN relaxation in a fixed cell, 5 runs (12 atoms, 486 k-points, spin-polarised): from 32 s (4 steps) to 62 s (1 step) on 16 vCPUs, summing to 3.7 min."]}}